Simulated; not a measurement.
{"formula": "FeTaMoO6", "space_group": "P4_2nm", "property": "band gap and magnetic moments under pressure", "method": {"name": "r²SCAN+U (U = 2.5 eV on Fe and 2.7 eV on Mo), from cells of slightly less and more volume with the shape and atoms relaxed, at 0 K", "program": "dft", "known_error": "In our tests of r²SCAN on nine mostly stiff crystals without moments, the gap's dE/d ln V was on average 1.0 eV from the measured one and its dE/dP 7 meV per GPa, though a soft crystal's error per GPa can be many times that, and those tests say nothing of a magnet's slopes."}, "notes": ["The slopes leave out spin–orbit coupling, which can change them.", "The remaining notes are on the crystal's structure and ground state.", "The gap in r²SCAN+U may be too narrow, but a U on Mo or W can also open a gap in a crystal that is really a metal.", "r²SCAN+U can choose the wrong magnetic order, or give one to a crystal that really has none."], "values": {"gap_slope_with_pressure_meV_per_GPa": -14.4, "gap_slope_with_log_volume_eV": 2.93, "least_direct_gap_slope_with_log_volume_eV": 2.92, "log_moment_slope_with_log_volume": 0.2, "hydrostatic_bulk_modulus_GPa": 204}, "structure": {"cell": {"a": 4.676, "c": 9.383}, "sites": [["Fe", "2a", 0, 0, 0], ["Ta", "2a", 0, 0, 0.3367], ["Mo", "2a", 0, 0, 0.6649], ["O", "4c", 0.1923, 0.1923, 0.4973], ["O", "4c", 0.2058, 0.2058, 0.8214], ["O", "4c", 0.2139, 0.2139, 0.1789]], "relaxed_in": "r²SCAN+U (U = 2.5 eV on Fe and 2.7 eV on Mo)", "starting_structure": "a calculated one from the Alexandria database"}, "ground_state": {"method": "r²SCAN+U", "program": "dft", "energy_above_hull_meV_per_atom": 51, "band_gap_eV": 0.94, "band_gap_with_spin_orbit_eV": 0.92, "magnetic_order": "antiferromagnetic"}, "notes_on_the_results": {"notes": ["With 2% less and more volume (steps of 0.02 in ln V), and the shape and atoms relaxed, in the same magnetic order, the pressure changes by +4.26 and −3.88 GPa, which is a bulk modulus of 204 GPa. Each 1% of volume changes a by 0.36% and c by 0.28%.", "The r²SCAN+U gap changes by −55 meV when squeezed and by +62 meV when stretched, so dE/d ln V is 2.93 eV and dE/dP is −14.4 meV per GPa.", "The gap stays direct, so the least direct gap has nearly the same slope.", "The integral of the spin density's size, which is 0.55 μB per atom, changes by −0.40% when squeezed and by +0.39% when stretched, so d ln m/d ln V is 0.20."]}, "run_times": {"this_property": ["r²SCAN+U relaxation in a fixed cell, 5 runs (36 atoms, 100 k-points, spin-polarised): from 60 s (2 steps) to 2.0 min (6 steps) on 16 vCPUs (AMD EPYC), summing to 7.5 min.", "r²SCAN+U single point with band energies, 3 runs (36 atoms, 100 k-points, bands at 32 k-points, spin-polarised): 47 to 53 s each on 16 vCPUs (AMD EPYC), summing to 2.5 min.", "Together these used 2.6 vCPU-hours."]}}